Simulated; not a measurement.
{"formula": "CaNbF7", "space_group": "P2_1/m", "property": "Seebeck coefficient against doping and temperature", "of": {"carriers": "electrons"}, "method": {"name": "Boltzmann equation at a constant relaxation time, on HSE06's bands with spin–orbit coupling, as our own script fitted them to its levels and r²SCAN's", "program": "The DFT code and BoltzTraP2 26.3.1", "known_error": "In our only tests with gaps over 1 eV in r²SCAN, on three oxides and TiCoSb, whose gaps reach 2.2 eV, it fell short of all 14 measured coefficients, typically by a third."}, "notes": ["BoltzTraP2 interpolated the bands from 118 k-points that symmetry leaves distinct, and misses further points near the edges by about 1 meV.", "Each mass is that of one parabolic band with as many electrons and the same conductivity or Seebeck coefficient.", "The values without an axis are for grains of all orientations side by side. In so low a symmetry the axes are the conductivity's principal ones, which are found anew at each doping and temperature.", "While one sign of carrier conducts, the coefficient depends on how the relaxation time changes with energy, and not on its length. The second set of values has scattering in proportion to the density of states, which in doped crystals missed measurements by more, nearly always falling short, and sometimes had the wrong sign.", "Doping only moves the Fermi level in the static crystal's bands, which is crude at 10²¹ per cm³. Phonon drag and polarons are left out, and whether the crystal can be so doped or so heated isn't calculated.", "The remaining notes are on the crystal's structure and ground state.", "The gap of a halide in r²SCAN is typically 25 to 35% too narrow, by our tests."], "caution": "Some of these results are doubtful; see the notes after them.", "structure": {"cell": {"a": 4.757, "b": 7.016, "c": 6.522, "beta": 94.76}, "sites": [["Ca", "2e", 0.0265, 0.25, 0.3246], ["Nb", "2e", 0.4765, 0.25, 0.7818], ["F", "2e", 0.1747, 0.25, 0.9569], ["F", "2e", 0.5998, 0.25, 0.4988], ["F", "2e", 0.6704, 0.25, 0.0606], ["F", "4f", 0.1923, 0.0744, 0.6323], ["F", "4f", 0.3131, 0.5181, 0.2162]], "relaxed_in": "r²SCAN", "starting_structure": "a guess, made by putting other elements into another crystal's structure, and relaxing or resizing it with learned potentials"}, "values": {"net_doping_per_cm3": [1e+18, 1e+19, 1e+20, 1e+21], "seebeck_coefficient_microvolt_per_K": {"300 K": [-800, -602, -404, -207], "600 K": [-854, -656, -458, -258], "900 K": [-876, -678, -479, -280]}, "seebeck_coefficient_with_scattering_by_density_of_states_microvolt_per_K": {"300 K": [-755, -556, -358, -164], "600 K": [-825, -627, -429, -230], "900 K": [-857, -658, -460, -261]}, "seebeck_coefficient_by_axis_microvolt_per_K": {"best conducting": {"300 K": [-794, -595, -397, -198], "600 K": [-840, -642, -443, -243], "900 K": [-862, -663, -465, -264]}, "second": {"300 K": [-790, -592, -394, -198], "600 K": [-861, -663, -464, -267], "900 K": [-887, -689, -490, -291]}, "third": {"300 K": [-836, -638, -440, -243], "600 K": [-879, -681, -482, -283], "900 K": [-893, -694, -496, -296]}}, "conductivity_over_relaxation_time_1e18_per_ohm_m_s": {"300 K": [0.0018, 0.018, 0.17, 1.6], "600 K": [0.00091, 0.0091, 0.09, 0.85], "900 K": [0.00059, 0.0059, 0.058, 0.56]}, "conductivity_over_relaxation_time_by_axis_1e18_per_ohm_m_s": {"best conducting": {"300 K": [0.003, 0.03, 0.3, 2.7], "600 K": [0.0014, 0.014, 0.14, 1.3], "900 K": [0.00086, 0.0086, 0.085, 0.81]}, "second": {"300 K": [0.0014, 0.014, 0.13, 1.2], "600 K": [0.00069, 0.0069, 0.069, 0.65], "900 K": [0.00047, 0.0047, 0.047, 0.45]}, "third": {"300 K": [0.00093, 0.0093, 0.093, 0.91], "600 K": [0.00062, 0.0062, 0.062, 0.6], "900 K": [0.00044, 0.0044, 0.044, 0.43]}}, "fermi_level_above_the_conduction_band_bottom_eV": {"300 K": [-0.19, -0.13, -0.07, -0.01], "600 K": [-0.44, -0.32, -0.2, -0.08], "900 K": [-0.7, -0.52, -0.34, -0.16]}, "conductivity_mass_in_electron_masses": {"300 K": [16, 16, 16, 18], "600 K": [31, 31, 31, 33], "900 K": [48, 48, 48, 50]}, "seebeck_mass_in_electron_masses": {"300 K": [11, 11, 11, 10], "600 K": [8.2, 8.2, 8.1, 7.8], "900 K": [6.5, 6.5, 6.4, 6.2]}, "highest_power_factor_over_relaxation_time_1e10_W_per_m_K2_s": {"300 K": 6.9, "600 K": 5.7, "900 K": 4.4}, "doping_at_that_power_factor_per_cm3": {"300 K": 1e+21, "600 K": 1e+21, "900 K": 1e+21}, "seebeck_coefficient_at_that_power_factor_microvolt_per_K": {"300 K": -207, "600 K": -258, "900 K": -280}, "gap_of_these_bands_eV": 6.76}, "ground_state": {"method": "r²SCAN", "program": "dft", "energy_above_hull_meV_per_atom": 0, "magnetic_order": "none"}, "notes_on_the_results": {"notes": ["The electrons are so heavy that they may hop rather than move in bands, which the calculation assumes.", "The bands are r²SCAN's, corrected by a fit to HSE06's own levels at 39 k-points. Near the edges the fit misses a point that is left out of it by about 4 meV, on average.", "The bands have a gap of 6.76 eV, against a gap of 5.24 eV in r²SCAN with spin–orbit coupling.", "Within 0.3 eV of their bottom, the conduction bands have minima at the zone-boundary point k = (0.5, 0.5, −0.5) (one valley), at the zone-boundary point k = (0.5, 0.5, −0.5) (one valley, 0.02 eV higher), at the zone-boundary point k = (0.5, 0, −0.5) (one valley, 0.12 eV higher), at the zone-boundary point k = (0.5, 0, −0.5) (one valley, 0.15 eV higher) and further off at other points. Here k is in the reciprocal axes of the conventional cell. Valleys with a barrier of under 15 meV between them count as one.", "The highest power factor is sought among the dopings of 10¹⁷ to 10²¹ per cm³ that give the coefficient the carriers' own sign, and leave the Fermi level within 0.5 eV of the gap. At 300, 600 and 900 K it is still rising at one of those limits."]}, "run_times": {"this_property": ["r²SCAN+SOC single point with band energies, 4 runs (18 atoms, 48 k-points): from 8 s (bands at 11 k-points) to 75 s (bands at 63 k-points) on 16 vCPUs, summing to 2.0 min.", "Gaussian-process model of a hybrid's correction to the bands, 3 runs: 1 to 2 s each on 4 vCPUs (AMD EPYC), summing to 4 s.", "HSE06+SOC single point with band energies, 2 runs (18 atoms, 20 k-points, light settings): 82 s (bands at 12 k-points) and 1.8 min (bands at 18 k-points) on 16 vCPUs (Intel Xeon).", "BoltzTraP2, band interpolation and Boltzmann transport (18 atoms, 18 bands, 118 irreducible k-points): 6 s on 4 vCPUs (AMD EPYC).", "BoltzTraP2, band interpolation and search for valleys (18 atoms, 18 bands, 118 irreducible k-points): 3 s on 4 vCPUs (AMD EPYC).", "Together these used 83 vCPU-minutes."]}}